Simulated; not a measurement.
{"formula": "Na3V(SO4)3", "space_group": "P-1", "property": "surface energy and band edges", "of": {"face": "(1 0 -1)", "termination": "O, with Na at 0.41 Å and O at 0.95 Å beneath it as cut"}, "method": {"name": "r²SCAN+U (U = 1 eV on V) on a slab", "program": "dft"}, "notes": ["The cut isn't flat, but goes round some atoms.", "The cut breaks 19.9 Na–O (2.33 to 2.87 Å) bonds per nm², for the two new faces together.", "In the slab's middle, the orbitals that have a U started from the crystal's own filling. Near its faces they went on from a thinner slab's, which had started from that too. The free atoms were slightly shaken. The outer ions' other fillings weren't searched, and one may lie lower.", "The slab is bare and stoichiometric. A learned potential (PET-OMat) chose its cut and starting positions, from which r²SCAN+U relaxed it, with its middle held.", "The remaining notes are on the crystal's structure and ground state.", "In our tests on oxides, the gap in r²SCAN with a U missed measured ones by 0.5 eV on average, and was about as often too wide as too narrow.", "r²SCAN+U can choose the wrong magnetic order, or give one to a crystal that really has none.", "With a U, an order of the d orbitals can distort a crystal far more than it really does."], "caution": "Some of these results are doubtful; see the notes after them.", "values": {"surface_energy_J_per_m2": null, "ionisation_energy_eV": null, "electron_affinity_eV": null}, "structure": {"cell": {"a": 8.141, "b": 8.339, "c": 8.416, "alpha": 106.9, "beta": 107.84, "gamma": 107.6}, "sites": [["Na", "2i", 0.1288, 0.2676, 0.6489], ["Na", "2i", 0.2565, 0.6437, 0.113], ["Na", "2i", 0.3691, 0.8983, 0.7402], ["V", "1a", 0, 0, 0], ["V", "1h", 0.5, 0.5, 0.5], ["S", "2i", 0.0431, 0.396, 0.2584], ["S", "2i", 0.2525, 0.0406, 0.3955], ["S", "2i", 0.4172, 0.2836, 0.0724], ["O", "2i", 0.0165, 0.758, 0.9235], ["O", "2i", 0.0255, 0.6766, 0.6258], ["O", "2i", 0.0264, 0.4731, 0.7873], ["O", "2i", 0.0631, 0.9947, 0.2495], ["O", "2i", 0.2087, 0.9849, 0.5332], ["O", "2i", 0.2585, 0.4962, 0.3442], ["O", "2i", 0.2756, 0.1185, 0.071], ["O", "2i", 0.3235, 0.3771, 0.9835], ["O", "2i", 0.3566, 0.952, 0.3193], ["O", "2i", 0.3661, 0.2479, 0.4885], ["O", "2i", 0.45, 0.5924, 0.7266], ["O", "2i", 0.471, 0.7861, 0.0123]], "relaxed_in": "r²SCAN+U (U = 1 eV on V)", "starting_structure": "a measured one from the Crystallography Open Database", "slab": {"atoms": 114, "thickness_A": 20.1, "surface_cell": {"a": 8.34, "b": 9.1, "gamma": 67.8}}}, "ground_state": {"method": "r²SCAN+U", "program": "dft", "energy_above_hull_meV_per_atom": 0, "magnetic_order": "ferromagnetic", "kind_of_order_is_decided_in_this_method": false}, "notes_on_the_results": {"notes": ["The slab, or the cell that it's set against, may not have kept the crystal's state of spins and orbitals. So its figures are unreliable, and none is given as a value.", "The remaining notes are on the crystal's structure and ground state.", "The crystal's relaxation began in space group R-3 with 38 atoms in the primitive cell, and didn't keep that symmetry.", "The magnetic order is undecided, since the lowest states are too close to rank with confidence.", "The gap depends on the order: in r²SCAN+U and on the same k-points, another state, with opposed spins and no net moment, has a gap that is 0.07 eV wider."], "on_the_method": {"known_error": "None applies, since it gives no value."}}, "run_times": {"this_property": ["The learned potential PET-OMat, first guess at the structure, which DFT may not use (38 atoms): 21 s on 4 vCPUs (AMD EPYC).", "The learned potential PET-OMat, screening and relaxations of candidate slabs, 4 runs: from 5.5 min (at most 96 atoms, 1 face) to 25 min (at most 200 atoms, 11 faces) on 16 vCPUs (AMD EPYC), summing to 43 min.", "r²SCAN+U relaxation in a fixed cell, 7 runs (spin-polarised): from 68 s (38 atoms, 36 k-points, 7 steps) to 4.8 min (114 atoms, 4 k-points, cell with vacuum, 15 steps) on 16 vCPUs, summing to 19 min.", "r²SCAN+U single point, 7 runs (spin-polarised): from 15 s (38 atoms, 36 k-points) to 2.4 min (114 atoms, 9 k-points, cell with vacuum) on 16 vCPUs, summing to 6.4 min.", "r²SCAN+U single point with band energies, 2 runs (spin-polarised): 12 s (38 atoms, 3×3×3 k-mesh, bands at 1 k-point) and 4.3 min (114 atoms, 9 k-points, bands at 17 k-points, cell with vacuum) on 16 vCPUs.", "HSE06 single point with band energies (38 atoms, 3×3×3 k-mesh, bands at 2 k-points, spin-polarised): 3.9 min on 32 vCPUs (Intel Xeon).", "Together these used 22 vCPU-hours.", "These runs were for 3 cuts of its faces together."]}}